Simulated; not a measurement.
{"formula": "La2CoFeO6", "space_group": "Fm-3m", "property": "band gap", "method": {"name": "HSE06, without phonons or spin–orbit coupling", "program": "our DFT code", "known_error": "In our tests on 44 magnetic insulators of 3d metals, HSE06 missed the measured gap, mostly an edge of absorption, by 0.7 eV on average, and was usually too wide."}, "notes": ["Whether the gap is direct is judged in the zone of the magnetic cell, which is twice as large as the crystal's primitive cell and folds its bands.", "If this gap lies between the filled and the empty d levels of Co, HSE06 may overstate it, since in pyrite it sets such levels over 1 eV farther apart than GW does (Zhang and Jiang, 2021, Front. Chem. 9, 747972).", "Excitations within a partly filled d shell can absorb light far below this gap.", "The remaining notes are on the crystal's structure and ground state.", "r²SCAN+U can choose the wrong magnetic order, or give one to a crystal that really has none."], "caution": "The crystal's structure or ground state is in some doubt; see the notes after the results.", "values": {"band_gap_eV": 3.82, "gap_type": "indirect", "least_direct_gap_eV": 3.88, "sizes_of_the_largest_moments_within_atomic_spheres_μB": {"Fe": 3.94}}, "structure": {"cell": {"a": 7.695}, "sites": [["La", "8c", 0.25, 0.25, 0.25], ["Co", "4a", 0, 0, 0], ["Fe", "4b", 0.5, 0.5, 0.5], ["O", "24e", 0.2455, 0, 0]], "relaxed_in": "r²SCAN+U (U = 2.3 eV on Co and 2.5 eV on Fe)", "starting_structure": "a calculated one from the Open Quantum Materials Database"}, "ground_state": {"method": "r²SCAN+U", "program": "our DFT code", "energy_above_hull_meV_per_atom": 31, "band_gap_eV": 2.63, "magnetic_order": "antiferromagnetic"}, "repeats": [{"of": "a hybrid functional", "report": ["VASP repeated HSE06 on the ground state's structure, at the same band edges, and found a gap of 3.81 eV. It ran on a coarse k-mesh. Its gap is corrected by the change in our DFT code's from that mesh to a finer one, which is under 0.01 eV and is included in that figure.", "Moments in HSE06: Fe 3.92 (3.89 before) μB, with a net moment of 0.00 μB per formula unit."], "run_times": {"this_calculation": ["Our DFT code, HSE06 single point with band energies (20 atoms, 4 k-points, bands at 2 k-points, spin-polarised): 12 s on 16 vCPUs (AMD EPYC)."]}}], "notes_on_the_results": {"notes": ["The remaining notes are on the crystal's structure and ground state.", "The crystal lies 31 meV per atom above another structure of this formula, one from the Materials Project in space group P2_1/c."]}, "run_times": {"this_property": ["Our DFT code, HSE06 single point with band energies (20 atoms, 32 k-points, bands at 1 k-point, spin-polarised): 38 s on 16 vCPUs (AMD EPYC)."]}}